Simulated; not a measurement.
{"formula": "TiCo", "space_group": "Pm-3m", "property": "phonon-limited electrical resistivity", "method": {"name": "An attempt at harmonic phonons and their coupling to each spin's electrons by linear response in PBEsol, without spin–orbit coupling, and then at the Boltzmann equation with the spins held as they came out, whose result our own script scales to the converged plasma energies", "program": "dft", "known_error": "It leaves out magnons and disorder of the spins, and in our tests it gave 0.24 to 0.79 times the measured resistivities of seven magnets that are ordered at 300 K, and Fe's current a polarisation of 21%, against 77% measured in a film (arXiv:2412.20531). Those runs had passed the checks that this one failed."}, "notes": ["Magnons and disorder of the spins are left out. They add to the resistivity and mix the two spins' currents, the more so the nearer the ordering temperature is, which isn't calculated here.", "These numbers are for spins that are held in order, which can itself make directions differ. If the real crystal orders only below 300 K, or not at all, then at 300 K its current isn't polarised, and any disordered moments may scatter more than the phonons do.", "It's in PBEsol since the DFT code's linear response in r²SCAN doesn't take magnets.", "The remaining notes are on the crystal's structure and ground state.", "r²SCAN can give a metal moments that are too large, or that the real one lacks, and can choose the wrong order."], "caution": "Some of these results are doubtful; see the notes after them.", "values": {"resistivity_300K_microohm_cm": null}, "structure": {"cell": {"a": 2.988}, "sites": [["Ti", "1a", 0, 0, 0], ["Co", "1b", 0.5, 0.5, 0.5]], "relaxed_in": "r²SCAN", "starting_structure": "a calculated one from the Materials Project"}, "ground_state": {"method": "r²SCAN", "program": "dft", "energy_above_hull_meV_per_atom": 0, "magnetic_order": "ferromagnetic"}, "notes_on_the_results": {"notes": ["No value is given. PBEsol loses or turns 47% of its moments, so the response would be of another state than the ground state's.", "The run's numbers follow all the same. They may be far off.", "The DFT code relaxed the crystal again in PBEsol, starting from the ground state's magnetic order, where its volume is 4.7% smaller. The moments within its atoms' spheres are 54% smaller than the ground state's, and its net moment is 0.73 μB per formula unit, against the ground state's 0.89. Linear response gave its harmonic phonons and their coupling to each spin's electrons, on a mesh that stands for a supercell 12 Å wide.", "With the spins held as they came out, the Boltzmann equation gives a perfect crystal 24.9 μΩ cm from phonons at 300 K. The mean free path, weighted by the current, is 3.55 nm.", "Carriers, in PBEsol: those of the majority spin have a plasma energy of 4.62 eV and 0.63 states per eV per atom, with λ = 0.71 and λ_tr = 0.77. Those of the minority have a plasma energy of 2.78 eV and 0.40 states per eV per atom, with λ = 0.43 and λ_tr = 0.54. λ_tr counts each collision by how much it turns the current.", "By Ziman's formula, each spin's conductivity goes as its plasma energy squared over λ_tr. If only phonons scatter, and no collision flips a spin, the current's spin polarisation is then +31%.", "By Drude's formula, the resistivity is scaled from the plasma energies on the Fermi surface's mesh to the converged ones. On half as many points along each axis of that mesh, it differs by under 1%. For any spin that carries much of the current, the full mesh's density of states is within 3% of the converged one. The phonons' own mesh wasn't refined. The phonons were calculated directly at only some of the wavevectors that would double the primitive cell, so an instability there could be missed. They are only interpolated at q = (0.5, 0, 0) and q = (0.5, 0.5, 0) in the reciprocal axes of the cell that is given."]}, "run_times": {"this_property": ["PBEsol single point (2 atoms, 500 k-points, spin-polarised): 4 s on 4 vCPUs (AMD EPYC).", "PBEsol relaxation, 2 runs (2 atoms, spin-polarised, 4 steps): 23 s (3,456 k-points) and 37 s (8,788 k-points) on 4 vCPUs (AMD EPYC).", "PBEsol DFPT electron–phonon coupling with its ground state and Boltzmann resistivity (2 atoms, 1,458 k-points, 54-point q-mesh, 27,648-point fine k- and q-mesh, spin-polarised): 2.7 min on 16 vCPUs (AMD EPYC).", "Together these used 48 vCPU-minutes."]}}